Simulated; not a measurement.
{"formula": "Cs4PtTe", "space_group": "P4/mmm", "property": "refractive index and optical absorption", "method": {"name": "r²SCAN by independent particles, moved to HSE06's gap, without excitons, local fields, phonons or spin–orbit coupling", "program": "dft", "known_error": "In our tests on 54 crystals with direct gaps over 1.2 eV, it missed the refractive index measured below the gap by 3% on average, while Abbe numbers were about a quarter too high, and absorption near the edge was often only half the measured."}, "notes": ["If p, d or f levels of Pt and Te form a band edge, spin–orbit coupling mixes them, which can brighten a weak or forbidden transition, though not one that parity forbids, and can shrink the spread between polarisations.", "The onsets share the error of HSE06's gap. In our tests on nine compounds of Pd, Pt or Ir without moments, none an oxide, fluoride or chloride, HSE06 missed the measured gap by 0.3 eV on average, either way.", "The remaining notes are on the crystal's structure and ground state.", "In an intermetallic compound, boride, carbide or silicide of a transition metal, the gap in r²SCAN can be too wide as well as too narrow.", "With spin–orbit coupling a gap in r²SCAN is usually too narrow, so it needn't be nearer the real one than the gap without."], "caution": "Some of these results are doubtful; see the notes after them.", "structure": {"cell": {"a": 6.01, "c": 8.647}, "sites": [["Cs", "4i", 0, 0.5, 0.2307], ["Pt", "1a", 0, 0, 0], ["Te", "1d", 0.5, 0.5, 0.5]], "relaxed_in": "r²SCAN", "starting_structure": "a calculated one from the Open Quantum Materials Database"}, "values": {"refractive_index_at_long_wavelengths": 2.06, "electronic_permittivity": 4.26, "refractive_index_at_589_nm": 2.27, "refractive_index_at_589_nm_by_polarisation": {"across c": 2.27, "along c": 2.26}, "birefringence_at_long_wavelengths": 0.001, "birefringence_at_589_nm": 0.018, "abbe_number": null, "onset_of_direct_absorption_at_1_per_μm_eV": 2.45, "onset_above_band_gap_eV": 0.32, "onset_of_direct_absorption_at_10_per_μm_eV": 3.0, "direct_absorption_at_589_nm_per_μm": 0, "efficiency_of_an_ideal_solar_cell_0.5_μm_thick_by_direct_absorption_percent": 11.9}, "ground_state": {"method": "r²SCAN", "program": "dft", "energy_above_hull_meV_per_atom": 37, "magnetic_order": "none"}, "notes_on_the_results": {"notes": ["Every transition is moved up by 0.70 eV, which makes the least direct gap 2.27 eV, as in HSE06. The band gap in HSE06 is 2.13 eV, and without phonons nothing is absorbed between the two.", "The transition across r²SCAN's least direct gap, at Z, is weak: its Kane energy 2|p|²/m is 0.35 eV, as a mean over polarisations (0.52 across c and 0.00 along c). That is summed over the 2 transitions within about 0.03 eV of the lowest. The first transition at that point whose mean Kane energy is 1 eV or more lies 1.42 eV higher.", "Some polarisation reaches 1 per μm at 2.35 eV, and at 2.79 eV all of them do, a spread of 0.45 eV. By axis, it is first reached at 2.35 eV across c and 2.79 eV along c.", "Up to 9 eV, the mean ε₂, smoothed by 0.1 eV, has peaks of 7.0 at 3.8 eV and 3.6 at 6.0 eV.", "The mean index rises by 0.2163 from 656 to 486 nm, for an Abbe number of 5.9, which doesn't count, since the crystal absorbs at or near those wavelengths.", "Sunlight (AM1.5G) offers 12.0 mA/cm² above the band gap of 2.13 eV, of which a film 500 nm thick on a mirror, with no reflection at its front, absorbs 7.2 by direct transitions. With only the radiative loss of a perfect absorber with that gap, a film's efficiency would be 11.9%.", "Spin–orbit coupling, which is left out, narrows the least direct gap by 0.41 eV, and may move the onsets by as much. The absorption at 589 nm could then be much stronger. A solar cell's efficiency could be far from this one."]}, "run_times": {"this_property": ["HSE06 single point with band energies (6 atoms, 32 k-points, bands at 1 k-point): 10 s on 16 vCPUs (Intel Xeon).", "r²SCAN single point with independent-particle optics (6 atoms, 64 k-points, 91 bands, k·p interpolation between the k-points): 41 s on 4 vCPUs (Intel Xeon).", "r²SCAN single point with independent-particle optics (6 atoms, 64 k-points, 1 k-point for the optics, 21 empty bands): 14 s on 4 vCPUs (Intel Xeon).", "Together these used 6.3 vCPU-minutes."]}}